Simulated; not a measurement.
{"formula": "Sr6CaZr(BO3)6", "space_group": "R-3", "property": "point defect", "of": {"defect": "Ho on Ca's site"}, "method": {"name": "HSE06 supercell at one k-point, with the atoms held where r²SCAN left them after a search in PBEsol, and corrected for its size, with the 4f electrons of Ho held in the core, as many as Ho³⁺ has", "program": "VASP 6.6.1, with our DFT code for the band gap and the permittivities, and pydefect 0.10.1 for the correction", "known_error": "This sort of defect wasn't checked systematically, but donors' levels deeper than 0.1 eV were 0.3 eV from measured ones on average, and anion vacancies' 0.5 eV; any level at which the 4f shell of Ho gains or loses an electron is missing, and so is any charge that needs one."}, "notes": ["Charges from +1 to −1 were calculated, in a supercell of 128 atoms whose images lie 12.3 Å apart. There, at one mean-value k-point, away from Γ, VASP relaxed nine defect structures with PBEsol, and then, with r²SCAN, the best at each charge that the defect held. A relaxation stops, often at its first step in the second functional, once it is predicted to gain under 4 meV more in the first or 8 meV in the second, and that gain is counted. One that runs out of steps may have up to 50 meV left. The size correction (after Kumagai and Oba) uses a static permittivity of 11.7 to 12.0 by axis.", "Only the nearest neighbours are listed, so longer bonds may be left out.", "The remaining notes are on the crystal's structure and ground state.", "The gap in r²SCAN is typically 20 to 30% too narrow, by our tests."], "caution": "Some of these results are doubtful; see the notes after them.", "structure": {"cell": {"a": 12.298, "c": 9.349}, "sites": [["Sr", "18f", 0.0365, 0.4664, 0.3133], ["Ca", "3a", 0, 0, 0], ["Zr", "3b", 0, 0, 0.5], ["B", "18f", 0.0598, 0.1968, 0.2371], ["O", "18f", 0.006, 0.264, 0.1906], ["O", "18f", 0.0353, 0.8673, 0.1531], ["O", "18f", 0.0449, 0.1601, 0.3819]], "relaxed_in": "r²SCAN", "starting_structure": "a calculated one from the Materials Cloud three-dimensional crystals database, as copied in the data set Massive Atomic Diversity"}, "values": {"host_band_gap_eV": 6.08, "stable_charges": [1, 0], "further_charges_may_be_stable": true, "transition_levels": [{"charges": "+1/0", "above_valence_band_eV": 5.28, "below_conduction_band_eV": 0.8}]}, "ground_state": {"method": "r²SCAN", "program": "our DFT code", "energy_above_hull_meV_per_atom": 0, "magnetic_order": "none"}, "notes_on_the_results": {"notes": ["VASP then ran HSE06 on two of the defect's structures and on the perfect cell, with the atoms held. Those are the states that were stable in r²SCAN or might become so, and the hybrid hasn't tested any other charge. The valence-band top is the perfect cell's highest level, moved by r²SCAN's step from its k-point to the true top, and the gap of 6.1 eV is HSE06's by our DFT code.", "As the Fermi level rises through the gap, the defect's charge goes from +1 to 0. (+1/0) lies 5.28 eV above the valence-band top and 0.80 eV below the conduction-band bottom. No negative state was found to be stable in the gap (but no starting structure put a second electron into the first one's distortion).", "Counting from the valence-band top, the study from r²SCAN's energies, in the same gap, has (+1/0) at 4.57 eV. That study's energy at a charge of 0 isn't plain r²SCAN's, whose self-interaction tends to spread a carrier. The trapped electron's energy is taken from its orbital, as calculated in the same structure without that carrier.", "At a charge of +1, it has 6 O at 2.26 Å, where Ca had 6 O at 2.37 Å. At a charge of 0, with one unpaired electron and 95% of the atoms' spin on one Zr, it has 6 O at 2.25 to 2.28 Å, where Ca had 6 O at 2.37 Å.", "With self-interaction taken out, the study in r²SCAN traps an electron 1.51 eV from the conduction-band bottom, at a charge of 0. Methods can differ by half an eV or more on such a carrier, even on one structure.", "The 4f electrons of Ho are held in the core, so any band edge, level or trapping that they would bring is left out. At a charge of −1 the extra electrons spread widely from each of the search's usual starting structures that settled in PBEsol, whose conduction band lies too low. A DX centre isn't ruled out.", "HSE06 often makes so wide a gap too narrow, by a few tenths of an eV or, in the widest, by over 2 eV, so levels may lie further from one edge or both than is given, and one just inside the true gap may be missed."]}, "run_times": {"this_property": ["Our DFT code, r²SCAN single point (32 atoms, 3×3×3 k-mesh): 9 s on 4 vCPUs (Intel Xeon 6975P-C).", "Our DFT code, HSE06 single point with band energies (32 atoms, 3×3×3 k-mesh, bands at 1 k-point): 1.8 min on 16 vCPUs (AMD EPYC).", "Our DFT code, r²SCAN single point with band energies (32 atoms, 54 k-points, bands at 4 k-points): 10 s on 16 vCPUs (AMD EPYC).", "Our DFT code, r²SCAN DFPT Γ-point phonons, permittivity and Born charges with their ground state (32 atoms, 3×3×3 k-mesh, further k-points of its own for the field's response): 59 s on 16 vCPUs (AMD EPYC).", "pydefect, finite-size charge corrections, 14 runs: 2 to 4 s each on 4 vCPUs, summing to 38 s.", "Its runs, timed or not, include those on the perfect crystal, and the semilocal search for the defect's structures."]}}